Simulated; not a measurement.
{"formula": "Li2In(HPO4)(PO4)", "space_group": "P2_1", "property": "relaxed structure and formation energy", "method": {"name": "r²SCAN", "program": "dft", "known_error": "On oxides and halides in our tests, it missed measured formation enthalpies by 0.07 eV per atom and volumes by 1% on average. Its competing phases and elements may have used any of our builds. Put on one zero, their energies agreed within 0.13 meV per atom in nine of ten, but about one magnetic run in fifty ended in another state."}, "notes": ["A learned potential took the relaxation's first steps, and DFT finished it. No distortion of lower symmetry was looked for, except any that an order of spins or orbitals brings, so the crystal may be unstable against one.", "The hull is built from a list of measured and predicted phases of these elements, in the same method. Most of those were relaxed by a learned potential and then loosely by DFT, which in a few left the potential's cell as it was.", "A label such as Li1 counts that element's sites, in the structure's order.", "Our list of phases has no other structure of this formula, so none was compared.", "The relaxed crystal is itself among the listed phases, one from the Materials Project.", "The gap in r²SCAN is typically 20 to 30% too narrow, by our tests."], "values": {"formation_energy_eV_per_atom": -2.277, "energy_above_hull_meV_per_atom": 0, "cohesive_energy_eV_per_atom": 4.95, "band_gap_eV": 4.96, "gap_is_direct": false, "least_direct_gap_eV": 4.98, "density_g_per_cm3": 3.53, "volume_Å3_per_atom": 10.73, "magnetic_order": "none", "dimensions_of_bonding": 3, "is_polar": true, "nearest_neighbours_Å": {"H–O": 1.04, "P–O": 1.52, "Li–O": 1.93, "In–O": 2.13}, "neighbours": {"Li1 and Li2": "5 O (4 at 1.93 to 2.01 and 1 at 2.45 to 2.57 Å) [more O from 3.03 Å]", "In": "6 O at 2.13 to 2.17 Å [InO₆ octahedron, angles 79 to 102°]", "H": "1 O at 1.04 Å, facing 1 O at 1.47 Å (O–H···O 175°)", "P1 and P2": "4 O at 1.52 to 1.58 Å", "O1": "1 H at 1.47 Å (bonded to another atom), 1 P at 1.53 Å and 2 Li at 1.93 and 2.45 Å", "O2, O3, O4, O5, O6 and O7": "1 P at 1.52 to 1.55 Å, 1 Li at 1.93 to 2.01 Å and 1 In at 2.13 to 2.17 Å", "O8": "1 H at 1.04 Å, 1 P at 1.58 Å and 2 Li at 2.01 and 2.57 Å"}, "shortest_distances_of_other_pairs_Å": {"Li–P": 2.72, "Li–In": 3.05, "Li–Li": 3.32}, "lowest_mixture_of_other_formulas": [{"formula": "LiInP2O7", "space_group": "P2_1", "share_of_atoms": 0.393, "formation_energy_eV_per_atom": -2.369, "structure_is_from": "the Materials Project"}, {"formula": "InPO4·H2O", "space_group": "P-1", "share_of_atoms": 0.321, "formation_energy_eV_per_atom": -1.863, "structure_is_from": "the Materials Project"}, {"formula": "Li3PO4", "space_group": "Pmn2_1", "share_of_atoms": 0.286, "formation_energy_eV_per_atom": -2.588, "structure_is_from": "the Materials Project"}], "energy_above_that_mixture_meV_per_atom": -8}, "structure": {"cell": {"a": 4.824, "b": 8.247, "c": 7.757, "beta": 103.22}, "sites": [["Li", "2a", 0.1265, 0, 0.0936], ["Li", "2a", 0.3574, 0.7315, 0.4129], ["In", "2a", 0.2456, 0.3661, 0.2537], ["H", "2a", 0.2822, 0.348, 0.7624], ["P", "2a", 0.1133, 0.0165, 0.4759], ["P", "2a", 0.3906, 0.7111, 0.0189], ["O", "2a", 0.0102, 0.4339, 0.702], ["O", "2a", 0.113, 0.5469, 0.4152], ["O", "2a", 0.1645, 0.8307, 0.9239], ["O", "2a", 0.2504, 0.1787, 0.4438], ["O", "2a", 0.2562, 0.5518, 0.0574], ["O", "2a", 0.3401, 0.9014, 0.5833], ["O", "2a", 0.3799, 0.1852, 0.0856], ["O", "2a", 0.4789, 0.2899, 0.7951]], "relaxed_in": "r²SCAN", "before_relaxation": {"source": "a calculated one from the Materials Project", "space_group": "P2_1", "cell": {"a": 4.893, "b": 8.368, "c": 7.847, "beta": 103.27}, "sites": [["Li", "2a", 0.1351, 0, 0.0941], ["Li", "2a", 0.3571, 0.7321, 0.4115], ["In", "2a", 0.2502, 0.367, 0.2553], ["H", "2a", 0.2959, 0.353, 0.7639], ["P", "2a", 0.1098, 0.0177, 0.4746], ["P", "2a", 0.3845, 0.7124, 0.0174], ["O", "2a", 0.0183, 0.4364, 0.7022], ["O", "2a", 0.1115, 0.5478, 0.4139], ["O", "2a", 0.1595, 0.8301, 0.9202], ["O", "2a", 0.2468, 0.1794, 0.444], ["O", "2a", 0.2538, 0.5534, 0.0573], ["O", "2a", 0.3384, 0.9036, 0.5797], ["O", "2a", 0.3839, 0.1871, 0.0843], ["O", "2a", 0.4915, 0.2956, 0.7978]]}}, "notes_on_the_results": {"notes": ["Through its 5 O, each Li shares edges with 1 Li, 1 In and 1 P, and corners with 1 In and 3 P. Through its 6 O, In shares edges with 2 Li, and corners with 2 Li and 6 P. Through its 4 O, each P shares an edge with 1 Li, and corners with 3 Li and 3 In.", "The formation energy is relative to bcc Li, tetragonal In, H₂ molecules, black P (measured enthalpies usually start from red P or else from white P, which lies higher) and O₂ molecules.", "No moments survive from a start with parallel spins.", "The band gap is indirect, from the zone-boundary point k = (0.5, 0, −0.5) to Γ. The least direct gap lies at Γ. Here k is in the reciprocal axes of the conventional cell."]}, "run_times": {"relaxation_and_ground_state": ["The learned potential PET-MAD, first guess at the structure, which DFT may not use (28 atoms): 20 s on 4 vCPUs (Intel Xeon).", "r²SCAN single point, 2 runs (28 atoms): 16 s (45 k-points, spin-polarised) and 19 s (144 k-points) on 16 vCPUs (Intel Xeon).", "r²SCAN relaxation (28 atoms, 45 k-points, 6 steps): 19 s on 16 vCPUs (AMD EPYC).", "r²SCAN single point with band energies, 2 runs (28 atoms, 45 k-points): 8 s (bands at 37 k-points) and 29 s (bands at 84 k-points) on 16 vCPUs.", "r²SCAN single point with band energies (28 atoms, 45 k-points, bands at 17 k-points): 32 s on 4 vCPUs (Intel Xeon 6975P-C).", "Together these used 28 vCPU-minutes."]}}